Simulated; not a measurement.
{"series": "Wet etching of Si(NH₂)₃–OSiH₃, with 3 further water molecules", "what_changes": "the etchant", "about": "These values are gathered from the members' own records, and the series may have further members that aren't given here. A pair of members is compared in the methods that have both. The methods disagree on it if two put it in opposite orders, each by more than any stated margin, and it's otherwise too close to tell if one is within that margin. Signs are counted likewise. A percentage is null where the mean size is within the margin. Agreement between methods doesn't show that they're right.", "quantities": [{"quantity": "the free-energy barrier at 25 °C, in kJ/mol, as the largest rise from the separate reactants, their complex or an intermediate", "methods_and_checks": ["Each cluster is a free molecule, whose name gives the bond that breaks after a dash, or as atoms 1 and 2 of its SMILES, and one step's rate isn't a film's etch rate. The functionals' values are def2-TZVPD single points by PySCF 2.15.1, in SMD water unless another continuum is named, on B3LYP-D4's structures, which a learned potential proposed, and with B3LYP-D4's vibrations. Any CCSD(T) is Psi4 1.11's DLPNO, with MP2's correction to the basis limit and ωB97M-V's solvation. The separate reactants are the cluster alone, and the etchant with its waters, each at 1 mol/L but for water, which is pure. Every method's barrier is along the path whose top is the lowest found by ωB97M-V, though it may start from a minimum beside that path, and every method's highest free energy is on that same path, which needn't be the lowest by the other methods. These calculations missed their check against measurements. ωB97M-V's barriers are 13 kJ/mol (17%) off on average for molecules in water, and order 49 of 53 clearly different pairs rightly, but its differences are about as far off as the measured ones are large. Against films' etch rates it's 27 kJ/mol (30%) off for Si, Ge and their compounds, and 44 (54%) too low for metals' oxides. It orders only 24 of 35 clear pairs of films rightly, and wrongly makes nitride faster than silica in dilute HF, and Ge slower than Si in H₂O₂.", {"for": ["OH⁻", "H₃O⁺ (hydrolysis)", "water, helped by H₃PO₄", "water, helped by NH₃", "OH⁻ with N(CH₃)₄⁺"], "about": "Water's own path also runs in such a bath, so a barrier above water's doesn't mean that this etchant slows the step."}, {"for": ["two HF", "HF with H₃O⁺", "F⁻ with NH₄⁺", "HF₂⁻ with NH₄⁺", "HF with HCl", "HF with H₃PO₄", "H₃PO₄ with H₃O⁺", "OH⁻ with N(CH₃)₄⁺"], "about": "The etchant's parts start together, and the cost of bringing them together from a dilute bath is left out."}]}, {"quantity": "the path's highest free energy above the separate reactants at 25 °C, in kJ/mol", "methods_and_checks": ["Each cluster is a free molecule, whose name gives the bond that breaks after a dash, or as atoms 1 and 2 of its SMILES, and one step's rate isn't a film's etch rate. The functionals' values are def2-TZVPD single points by PySCF 2.15.1, in SMD water unless another continuum is named, on B3LYP-D4's structures, which a learned potential proposed, and with B3LYP-D4's vibrations. Any CCSD(T) is Psi4 1.11's DLPNO, with MP2's correction to the basis limit and ωB97M-V's solvation. The separate reactants are the cluster alone, and the etchant with its waters, each at 1 mol/L but for water, which is pure. Every method's barrier is along the path whose top is the lowest found by ωB97M-V, though it may start from a minimum beside that path, and every method's highest free energy is on that same path, which needn't be the lowest by the other methods. These calculations missed their check against measurements. ωB97M-V's barriers are 13 kJ/mol (17%) off on average for molecules in water, and order 49 of 53 clearly different pairs rightly, but its differences are about as far off as the measured ones are large. Against films' etch rates it's 27 kJ/mol (30%) off for Si, Ge and their compounds, and 44 (54%) too low for metals' oxides. It orders only 24 of 35 clear pairs of films rightly, and wrongly makes nitride faster than silica in dilute HF, and Ge slower than Si in H₂O₂.", {"for": ["OH⁻", "H₃O⁺ (hydrolysis)", "water, helped by H₃PO₄", "water, helped by NH₃", "OH⁻ with N(CH₃)₄⁺"], "about": "Water's own path also runs in such a bath, so a barrier above water's doesn't mean that this etchant slows the step."}, {"for": ["two HF", "HF with H₃O⁺", "F⁻ with NH₄⁺", "HF₂⁻ with NH₄⁺", "HF with HCl", "HF with H₃PO₄", "H₃PO₄ with H₃O⁺", "OH⁻ with N(CH₃)₄⁺"], "about": "The etchant's parts start together, and the cost of bringing them together from a dilute bath is left out."}], "members": [{"member": "water", "ωB97M-V": 72.2, "PBE0-D3(BJ)": 64.0, "r²SCAN-D4": 56.4, "LC-ωPBE-D3(BJ)": 65.8, "CCSD(T)": 79.8, "ωB97M-V in C-PCM": 80.9}, {"member": "OH⁻", "ωB97M-V": 66.7, "PBE0-D3(BJ)": 66.9, "r²SCAN-D4": 60.2, "LC-ωPBE-D3(BJ)": 72.1, "CCSD(T)": 72.2, "ωB97M-V in C-PCM": 71.9}, {"member": "H₃O⁺ (hydrolysis)", "ωB97M-V": 3.0, "PBE0-D3(BJ)": 0.9, "r²SCAN-D4": -0.3, "LC-ωPBE-D3(BJ)": 1.7, "ωB97M-V in C-PCM": 2.6}, {"member": "HF", "ωB97M-V": 30.6, "PBE0-D3(BJ)": 29.9, "r²SCAN-D4": 25.3, "LC-ωPBE-D3(BJ)": 27.7, "CCSD(T)": 38.5, "ωB97M-V in C-PCM": 37.0}, {"member": "F⁻", "ωB97M-V": 69.3, "PBE0-D3(BJ)": 69.2, "r²SCAN-D4": 60.5, "LC-ωPBE-D3(BJ)": 77.6, "CCSD(T)": 73.6, "ωB97M-V in C-PCM": 71.4}, {"member": "HF₂⁻", "ωB97M-V": 59.2, "PBE0-D3(BJ)": 59.1, "r²SCAN-D4": 49.4, "LC-ωPBE-D3(BJ)": 66.9, "ωB97M-V in C-PCM": 62.7}, {"member": "two HF", "ωB97M-V": 3.0, "PBE0-D3(BJ)": 4.0, "r²SCAN-D4": -1.3, "LC-ωPBE-D3(BJ)": 2.2, "ωB97M-V in C-PCM": 9.9}, {"member": "H₂F₃⁻", "ωB97M-V": 21.0, "PBE0-D3(BJ)": 24.2, "r²SCAN-D4": 15.7, "LC-ωPBE-D3(BJ)": 21.7, "ωB97M-V in C-PCM": 41.4}, {"member": "HF with H₃O⁺", "ωB97M-V": -21.0, "PBE0-D3(BJ)": -20.0, "r²SCAN-D4": -22.1, "LC-ωPBE-D3(BJ)": -20.7, "ωB97M-V in C-PCM": -28.5}, {"member": "F⁻ with NH₄⁺", "ωB97M-V": 67.1, "PBE0-D3(BJ)": 64.2, "r²SCAN-D4": 63.6, "LC-ωPBE-D3(BJ)": 67.6, "ωB97M-V in C-PCM": 71.2}, {"member": "HF₂⁻ with NH₄⁺", "ωB97M-V": 22.2, "PBE0-D3(BJ)": 21.4, "r²SCAN-D4": 14.8, "LC-ωPBE-D3(BJ)": 18.6, "ωB97M-V in C-PCM": 38.7}, {"member": "HF with HCl", "ωB97M-V": -19.1, "PBE0-D3(BJ)": -13.5, "r²SCAN-D4": -12.2, "LC-ωPBE-D3(BJ)": -21.2, "ωB97M-V in C-PCM": -13.4}, {"member": "HF with H₃PO₄", "ωB97M-V": 2.5, "PBE0-D3(BJ)": -6.2, "r²SCAN-D4": -10.3, "LC-ωPBE-D3(BJ)": -5.0, "ωB97M-V in C-PCM": 18.1}, {"member": "H₃PO₄", "ωB97M-V": 23.4, "PBE0-D3(BJ)": 16.0, "r²SCAN-D4": 14.2, "LC-ωPBE-D3(BJ)": 19.4, "ωB97M-V in C-PCM": 29.7}, {"member": "H₂PO₄⁻", "ωB97M-V": 39.2, "PBE0-D3(BJ)": 33.0, "r²SCAN-D4": 30.2, "LC-ωPBE-D3(BJ)": 32.8, "ωB97M-V in C-PCM": 68.8}, {"member": "H₃PO₄ with H₃O⁺", "ωB97M-V": 1.1, "PBE0-D3(BJ)": -9.0, "r²SCAN-D4": -6.0, "LC-ωPBE-D3(BJ)": -2.0, "ωB97M-V in C-PCM": 7.5}, {"member": "water, helped by H₃PO₄", "ωB97M-V": 15.4, "PBE0-D3(BJ)": 9.7, "r²SCAN-D4": 8.4, "LC-ωPBE-D3(BJ)": 10.4, "ωB97M-V in C-PCM": 26.2}, {"member": "water, helped by NH₃", "ωB97M-V": 62.4, "PBE0-D3(BJ)": 58.2, "r²SCAN-D4": 51.1, "LC-ωPBE-D3(BJ)": 59.7, "ωB97M-V in C-PCM": 76.8}, {"member": "OH⁻ with N(CH₃)₄⁺", "ωB97M-V": 56.7, "PBE0-D3(BJ)": 58.7, "r²SCAN-D4": 55.0, "LC-ωPBE-D3(BJ)": 59.7, "ωB97M-V in C-PCM": 58.0}, {"member": "HO₂⁻, keeping its O–O bond", "ωB97M-V": 68.3, "PBE0-D3(BJ)": 72.2, "r²SCAN-D4": 60.4, "LC-ωPBE-D3(BJ)": 72.7, "ωB97M-V in C-PCM": 76.9}], "agreement": {"margin": 4.0, "all methods": {"on_each_member's_sign": {"agree": 16, "disagree": 2, "too_close_to_tell": 2}, "on_each_pair's_order": {"agree": 150, "disagree": 16, "too_close_to_tell": 24}}, "PBE0-D3(BJ) against ωB97M-V": {"on_each_member's_sign": {"agree": 16, "disagree": 0, "too_close_to_tell": 4}, "on_each_pair's_order": {"agree": 166, "disagree": 0, "too_close_to_tell": 24}, "mean_difference": -2.01, "mean_absolute_difference_as_percent_of_the_mean_size": 10.2, "mean_absolute_difference_in_changes_between_members_as_percent_of_their_mean_size": 14.4}, "r²SCAN-D4 against ωB97M-V": {"on_each_member's_sign": {"agree": 16, "disagree": 0, "too_close_to_tell": 4}, "on_each_pair's_order": {"agree": 165, "disagree": 1, "too_close_to_tell": 24}, "mean_difference": -6.51, "mean_absolute_difference_as_percent_of_the_mean_size": 19.9, "mean_absolute_difference_in_changes_between_members_as_percent_of_their_mean_size": 14.6}, "LC-ωPBE-D3(BJ) against ωB97M-V": {"on_each_member's_sign": {"agree": 16, "disagree": 0, "too_close_to_tell": 4}, "on_each_pair's_order": {"agree": 165, "disagree": 1, "too_close_to_tell": 24}, "mean_difference": -0.775, "mean_absolute_difference_as_percent_of_the_mean_size": 10.5, "mean_absolute_difference_in_changes_between_members_as_percent_of_their_mean_size": 14.5}, "ωB97M-V in C-PCM against ωB97M-V": {"on_each_member's_sign": {"agree": 16, "disagree": 0, "too_close_to_tell": 4}, "on_each_pair's_order": {"agree": 158, "disagree": 6, "too_close_to_tell": 26}, "mean_difference": 8.23, "mean_absolute_difference_as_percent_of_the_mean_size": 24.9, "mean_absolute_difference_in_changes_between_members_as_percent_of_their_mean_size": 24.4}, "CCSD(T) against ωB97M-V": {"on_each_member's_sign": {"agree": 4, "disagree": 0}, "on_each_pair's_order": {"agree": 4, "disagree": 0, "too_close_to_tell": 2}, "mean_difference": 6.32, "mean_absolute_difference_as_percent_of_the_mean_size": 10.6, "mean_absolute_difference_in_changes_between_members_as_percent_of_their_mean_size": 10.1}}}, {"quantity": "the free energy of the whole reaction with the neutral reagent, between separate molecules with no explicit water at 25 °C, in kJ/mol", "methods_and_checks": ["Each cluster is a free molecule, whose name gives the bond that breaks after a dash, or as atoms 1 and 2 of its SMILES, and one step's rate isn't a film's etch rate. The functionals' values are def2-TZVPD single points by PySCF 2.15.1, in SMD water unless another continuum is named, on B3LYP-D4's structures, which a learned potential proposed, and with B3LYP-D4's vibrations. Any CCSD(T) is Psi4 1.11's DLPNO, with MP2's correction to the basis limit and ωB97M-V's solvation. The separate reactants are the cluster alone, and the etchant with its waters, each at 1 mol/L but for water, which is pure.", "Against eight measured equilibria, ωB97M-V's net reactions are 28 kJ/mol (109%) too favourable for the four in which HF replaces a borate's OH, and 6 (47%) off on average for the rest.", {"for": ["HF"], "about": "Against the NBS tables (Wagman et al., J. Phys. Chem. Ref. Data 11, Suppl. 2, 1982), ωB97M-V in SMD hydrates a lone HF 14 kJ/mol (43%) too weakly, and a water 4 kJ/mol (16%) too strongly, which by itself makes the side with HF too high."}], "members": [{"member": "water", "ωB97M-V": 6.8, "PBE0-D3(BJ)": 7.5, "r²SCAN-D4": 6.6, "LC-ωPBE-D3(BJ)": 8.8, "CCSD(T)": 8.6, "ωB97M-V in C-PCM": 7.3}, {"member": "HF", "ωB97M-V": -39.3, "PBE0-D3(BJ)": -36.9, "r²SCAN-D4": -40.5, "LC-ωPBE-D3(BJ)": -37.2, "CCSD(T)": -36.2, "ωB97M-V in C-PCM": -35.8}, {"member": "H₃PO₄", "note": "The form of N[Si](N)(N)OP(=O)(O)O that is used has NH₃(Si) and O(P) in place of the named form's NH₂(Si) and OH(P), since none was found that is clearly lower by ωB97M-V.", "ωB97M-V": -27.8, "PBE0-D3(BJ)": -32.3, "r²SCAN-D4": -31.1, "LC-ωPBE-D3(BJ)": -33.9, "CCSD(T)": -26.2, "ωB97M-V in C-PCM": -14.1}], "agreement": {"margin": 4.0, "all methods": {"on_each_member's_sign": {"agree": 3, "disagree": 0}, "on_each_pair's_order": {"agree": 2, "disagree": 0, "too_close_to_tell": 1}}, "PBE0-D3(BJ) against ωB97M-V": {"on_each_member's_sign": {"agree": 3, "disagree": 0}, "on_each_pair's_order": {"agree": 3, "disagree": 0}, "mean_difference": -0.467, "mean_absolute_difference_as_percent_of_the_mean_size": 10.3, "mean_absolute_difference_in_changes_between_members_as_percent_of_their_mean_size": 15.0}, "r²SCAN-D4 against ωB97M-V": {"on_each_member's_sign": {"agree": 3, "disagree": 0}, "on_each_pair's_order": {"agree": 3, "disagree": 0}, "mean_difference": -1.57, "mean_absolute_difference_as_percent_of_the_mean_size": 6.4, "mean_absolute_difference_in_changes_between_members_as_percent_of_their_mean_size": 6.7}, "LC-ωPBE-D3(BJ) against ωB97M-V": {"on_each_member's_sign": {"agree": 3, "disagree": 0}, "on_each_pair's_order": {"agree": 2, "disagree": 0, "too_close_to_tell": 1}, "mean_difference": -0.667, "mean_absolute_difference_as_percent_of_the_mean_size": 13.8, "mean_absolute_difference_in_changes_between_members_as_percent_of_their_mean_size": 17.8}, "CCSD(T) against ωB97M-V": {"on_each_member's_sign": {"agree": 3, "disagree": 0}, "on_each_pair's_order": {"agree": 3, "disagree": 0}, "mean_difference": 2.17, "mean_absolute_difference_as_percent_of_the_mean_size": 8.8, "mean_absolute_difference_in_changes_between_members_as_percent_of_their_mean_size": 3.3}, "ωB97M-V in C-PCM against ωB97M-V": {"on_each_member's_sign": {"agree": 3, "disagree": 0}, "on_each_pair's_order": {"agree": 3, "disagree": 0}, "mean_difference": 5.9, "mean_absolute_difference_as_percent_of_the_mean_size": 24.0, "mean_absolute_difference_in_changes_between_members_as_percent_of_their_mean_size": 28.6}}}]}